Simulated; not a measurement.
{"formula": "MgNiFe4O8", "space_group": "R3m", "property": "infrared spectrum", "method": {"name": "r²SCAN+U (U = 2.4 eV on Ni and 2.5 eV on Fe), from the harmonic vibrations at Γ and the Born charges, with those charges from Berry phases, and with the electronic permittivity in HSE06", "program": "dft", "known_error": "In our tests of r²SCAN on 200 measured infrared and Raman lines of 41 crystals, half of the frequencies were within 1.6% and nine in ten within 7%, soft ones worst, but no intensity was compared with a measurement; none of those tests was on a magnet."}, "notes": ["In our tests HSE06's electronic permittivity was 5% below the measured one in MnO, and 7 to 25% below PBEsol+U's in four oxides.", "By symmetry, the optical modes are 10A1 + 13E, seen in both Raman and infrared spectra; and 3A2, seen in neither.", "Only a few kinds of bond are examined in naming a mode's motion, so it may also stretch others.", "The lines are at their harmonic, transverse frequencies. Stability away from Γ wasn't calculated. Intensities are areas, averaged over directions and for a mole of the formula as it's written. A relative one has the largest as 100, and is null where symmetry forbids the line. Brackets give the direction of the field that is absorbed. Only the main shares of the kinetic energy are given.", "The remaining notes are on the crystal's structure and ground state.", "In our tests on oxides, the gap in r²SCAN with a U missed measured ones by 0.5 eV on average, and was about as often too wide as too narrow.", "r²SCAN+U can choose the wrong magnetic order, or give one to a crystal that really has none."], "caution": "The crystal's structure or ground state is in some doubt; see the notes after the results.", "structure": {"cell": {"a": 5.962, "c": 14.508}, "sites": [["Mg", "3a", 0, 0, 0], ["Ni", "3a", 0, 0, 0.376], ["Fe", "3a", 0, 0, 0.7546], ["Fe", "9b", 0.1641, 0.8359, 0.2114], ["O", "3a", 0, 0, 0.1354], ["O", "3a", 0, 0, 0.6218], ["O", "9b", 0.1596, 0.8404, 0.4646], ["O", "9b", 0.178, 0.822, 0.9545]], "relaxed_in": "r²SCAN+U (U = 2.4 eV on Ni and 2.5 eV on Fe)", "starting_structure": "a calculated one from the Materials Project"}, "values": {"infrared_active_lines": 23, "strongest_line_cm-1": 334, "its_intensity_km_per_mol": 3175, "total_intensity_km_per_mol": 10802, "highest_polar_longitudinal_frequency_cm-1": 691, "lines": [{"frequency_cm-1": 133, "symmetry": "A2", "relative_intensity": null, "raman_active": false, "kinetic_energy": "Fe 92%"}, {"frequency_cm-1": 143, "symmetry": "E (⊥ c)", "relative_intensity": 0, "raman_active": true, "kinetic_energy": "Fe 65%, Ni 25%"}, {"frequency_cm-1": 189, "symmetry": "E (⊥ c)", "relative_intensity": 5, "raman_active": true, "kinetic_energy": "Fe 79%"}, {"frequency_cm-1": 197, "symmetry": "A1 (∥ c)", "relative_intensity": 1, "raman_active": true, "kinetic_energy": "Fe 43%, Ni 37%, O 17%"}, {"frequency_cm-1": 219, "symmetry": "E (⊥ c)", "relative_intensity": 0, "raman_active": true, "kinetic_energy": "Fe 63%, Ni 31%"}, {"frequency_cm-1": 248, "symmetry": "E (⊥ c)", "relative_intensity": 0, "raman_active": true, "kinetic_energy": "Fe 38%, Mg 36%, O 26%"}, {"frequency_cm-1": 254, "symmetry": "A1 (∥ c)", "relative_intensity": 2, "raman_active": true, "kinetic_energy": "Fe 36%, Mg 33%, O 25%"}, {"frequency_cm-1": 317, "symmetry": "E (⊥ c)", "relative_intensity": 8, "raman_active": true, "kinetic_energy": "O 97%"}, {"frequency_cm-1": 323, "symmetry": "A2", "relative_intensity": null, "raman_active": false, "kinetic_energy": "O 100%", "motion": "stretches Fe–O"}, {"frequency_cm-1": 334, "symmetry": "E (⊥ c)", "relative_intensity": 100, "raman_active": true, "kinetic_energy": "O 85%", "motion": "stretches Fe–O"}, {"frequency_cm-1": 343, "symmetry": "E (⊥ c)", "relative_intensity": 49, "raman_active": true, "kinetic_energy": "O 88%", "motion": "stretches Fe–O"}, {"frequency_cm-1": 352, "symmetry": "A1 (∥ c)", "relative_intensity": 35, "raman_active": true, "kinetic_energy": "O 47%, Ni 38%"}, {"frequency_cm-1": 371, "symmetry": "E (⊥ c)", "relative_intensity": 1, "raman_active": true, "kinetic_energy": "O 57%, Ni 16%"}, {"frequency_cm-1": 381, "symmetry": "A1 (∥ c)", "relative_intensity": 15, "raman_active": true, "kinetic_energy": "Fe 52%, O 24%, Mg 23%"}, {"frequency_cm-1": 389, "symmetry": "A2", "relative_intensity": null, "raman_active": false, "kinetic_energy": "O 92%", "motion": "stretches Fe–O"}, {"frequency_cm-1": 398, "symmetry": "E (⊥ c)", "relative_intensity": 4, "raman_active": true, "kinetic_energy": "Fe 41%, O 36%, Mg 23%"}, {"frequency_cm-1": 404, "symmetry": "A1 (∥ c)", "relative_intensity": 0, "raman_active": true, "kinetic_energy": "Fe 88%"}, {"frequency_cm-1": 476, "symmetry": "A1 (∥ c)", "relative_intensity": 2, "raman_active": true, "kinetic_energy": "O 85%", "motion": "stretches Fe–O"}, {"frequency_cm-1": 480, "symmetry": "E (⊥ c)", "relative_intensity": 0, "raman_active": true, "kinetic_energy": "O 97%", "motion": "stretches Fe–O"}, {"frequency_cm-1": 496, "symmetry": "E (⊥ c)", "relative_intensity": 2, "raman_active": true, "kinetic_energy": "O 83%", "motion": "stretches Fe–O"}, {"frequency_cm-1": 531, "symmetry": "A1 (∥ c)", "relative_intensity": 31, "raman_active": true, "kinetic_energy": "O 91%", "motion": "stretches Fe–O"}, {"frequency_cm-1": 554, "symmetry": "E (⊥ c)", "relative_intensity": 67, "raman_active": true, "kinetic_energy": "O 89%", "motion": "stretches Fe–O"}, {"frequency_cm-1": 584, "symmetry": "A1 (∥ c)", "relative_intensity": 9, "raman_active": true, "kinetic_energy": "O 83%", "motion": "stretches Mg–O"}, {"frequency_cm-1": 610, "symmetry": "E (⊥ c)", "relative_intensity": 4, "raman_active": true, "kinetic_energy": "O 87%", "motion": "stretches Mg–O and Fe–O"}, {"frequency_cm-1": 651, "symmetry": "A1 (∥ c)", "relative_intensity": 0, "raman_active": true, "kinetic_energy": "O 97%", "motion": "stretches Fe–O"}, {"frequency_cm-1": 681, "symmetry": "A1 (∥ c)", "relative_intensity": 0, "raman_active": true, "kinetic_energy": "O 100%", "motion": "stretches Fe–O"}]}, "ground_state": {"method": "r²SCAN+U", "program": "dft", "energy_above_hull_meV_per_atom": 32, "magnetic_order": "ferrimagnetic"}, "notes_on_the_results": {"notes": ["The Born charges, as means over directions and each element's atoms, are 2.28 for Mg, 1.79 for Ni, 3.42 for Fe and −2.22 for O. A line's dipole needn't follow from the mean Born charges, since their principal values run from 1.52 to 2.33 for Ni, from 2.68 to 4.39 for Fe and from −3.07 to −1.71 for O.", "The remaining notes are on the crystal's structure and ground state.", "Another structure of this formula, one from the Materials Project in space group C2/m, lies 32 meV per atom below the crystal."]}, "run_times": {"this_property": ["r²SCAN+U finite-difference Γ-point phonons with their ground state (14 atoms, 5×5×5 k-mesh, spin-polarised): 5.6 min on 16 vCPUs (Intel Xeon).", "r²SCAN+U single point with Berry-phase polarisation, 17 runs (14 atoms, 5×5×5 k-mesh, spin-polarised): 22 to 43 s each on 4 vCPUs (Intel Xeon), summing to 11 min.", "r²SCAN+U single point with Berry-phase polarisation, 6 runs (14 atoms, 5×5×5 k-mesh, spin-polarised): 14 to 32 s each on 16 vCPUs (Intel Xeon), summing to 2.1 min.", "HSE06 single point (14 atoms, 3×3×3 k-mesh, spin-polarised): 24 s on 16 vCPUs (Intel Xeon).", "HSE06 DFPT permittivity and Born charges with their ground state (14 atoms, 3×3×3 k-mesh, further k-points of its own for the field's response, spin-polarised): 4.4 min on 16 vCPUs (Intel Xeon).", "Together these used 4.1 vCPU-hours."]}}